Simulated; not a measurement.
{"film": "amorphous InGaZnO₄ of low density (5.53 g/cm³)", "defect": "an oxygen vacancy", "method": "Plane-wave PAW DFT in VASP 6.6.1, with the potentials In_d, Ga_d_GW, Zn, O and H, at 450 eV, in a periodic amorphous cell of about 72 metal atoms, made self-consistent at the one k-point (¼, ¼, ¼). Each run begins with a rough one in PBEsol, which in a charged cell gives a BRMIX warning, as it starts from neutral atoms. Every run is a single point at a structure that r²SCAN relaxed in our DFT code, in a cell that a learned potential had quenched. A defect's structure is a minimum from a search about one site. It needn't be the lowest there, nor its charge the stable one. The cell has one defect for about 100 O, and a uniform background cancels any charge. Its O are matched to the perfect film's by the least movement, which also names any vacant site, and a distance from the defect is from the nearest of that site and its H. r²SCAN and LAK are meta-GGAs, and HSE06 is a screened hybrid. A quadrupole coupling, as NMR sees it, is C_Q = eQV_zz/h, where V_zz is the largest principal value in size of the electric field gradient at the nucleus, with the atoms at rest and no spin. η is that tensor's asymmetry, from 0 to 1, and near 1 the sign of C_Q means little. Q is 2.85783 for ²H, −25.58 for ¹⁷O, 772 for ¹¹⁵In, 107 for ⁷¹Ga and 122 for ⁶⁷Zn, in mb (Pyykkö, Mol. Phys. 116, 1328, 2018), the last good to 8%. The cores are frozen, so their polarisation is left out. The atoms described are any H, any hydroxyl's O, the nearest metal to any H on metal and, where electrons are trapped, the nearby metal or pair of metals whose spheres gain most s electrons in r²SCAN. Beside an H, those must also match the metals that hold the electrons in our DFT code. If that leaves no O or no metal, the most changed one is added, which is that within 4 Å whose 1s level the defect moves most, up or down. In, Ga and Zn count as bonded to O within 2.65, 2.35 and 2.5 Å, and to H within 2.45, 2.2 and 2.25, and H to O within 1.3.", "film's_making": "The film is modelled by 8 cubic, periodic and stoichiometric cells of 168 atoms, with no surface and no hydrogen of their own. A learned potential cooled each from a melt, at 10 K/ps from 1,900 to 700 K, in a swollen box that it then released, which left it less dense, with wider voids. r²SCAN relaxed the cells to zero pressure, though a cube keeps a shear stress of about 1 GPa, and aged them: it put a vacancy (neutral, and +2) or a proton at each O, or a hydride beside each metal atom, relaxed, undid that and relaxed again, and kept any form that was over 0.04 eV lower with no O–O or metal–metal bond. A wider search can still find lower ones. A sputtered or ALD film isn't made so, and its structure may differ.", "known_errors": "Against PySCF's r²SCAN with all electrons in 11 small molecules, the gradients at In, Ga and Zn were on average 10 to 12% too small with the usual potentials, and 2 to 4% with semicore ones, which free the next s and p shells. With either they were about 4% too small at O, and 3% too large at H. In four cells of amorphous InGaZnO₄, semicore potentials raised In's by 10%, Ga's by 9% and Zn's by 4%. No value here is corrected for that. In five defects' cells with the usual potentials, a cutoff of 600 eV or four k-points moved an element's in r²SCAN by under 1% on average. No larger cell was tried, and no second code has repeated a film.", "lab_check": "Against seven measured couplings of Zn, Ga and O in crystalline oxides and hydroxides, r²SCAN's median miss was 20%, which misses our bar of 15%, LAK's 20% and HSE06's 18%. r²SCAN's were 20 to 26% too small at three Ga, 43% at the one Zn, and up to 17% too large at three O. With semicore potentials, which we tried afterwards, its median miss was 18%. We found none at In or H, or in a film.", "series": "Quadrupole couplings: oxygen vacancies in amorphous InGaZnO₄ of low density (5.53 g/cm³)", "cell": {"name": "cell 5, site 101", "atoms_with_no_defect": "In24 Ga24 Zn24 O96", "side_Å": 13.09, "film's_density_g/cm³": 5.53}, "charge": "0", "metals_about_the_vacant_site_in_the_perfect_film": "In2Ga", "atoms_within_4_Å_of_the_defect_or_described_below,_by_their_numbers_in_this_cell,_xyz_in_Å": "the vacant site: 0.00 0.00 0.00; Ga 46: 0.02 0.89 -0.75; In 14: -1.46 -0.95 0.53; O 72: 1.81 0.31 -0.61; In 6: 1.96 -1.67 -0.06; O 128: -0.39 0.64 -2.54; O 157: 0.17 2.71 -0.40; O 114: 0.47 -2.55 1.14; O 110: -1.10 -0.70 2.81; O 113: -1.56 -2.29 -1.70; Ga 26: 0.46 -1.67 2.83; O 111: -1.87 2.27 1.61; O 82: 1.48 -2.47 -1.86; O 164: 2.00 -0.65 2.74; O 146: -3.45 -0.40 0.39; Zn 62: -1.24 1.30 3.14; Ga 41: -0.14 -2.30 -2.85; In 3: 3.10 1.89 -0.59; O 103: -2.51 2.47 -1.22; Ga 36: -1.58 3.38 0.21; Zn 71: 1.90 1.30 3.01; O 131: 2.41 2.54 1.58; Zn 65: -2.10 1.44 -2.96; O 90: -2.49 -2.88 0.90; Zn 51: -3.78 1.25 -0.40", "about_this_form": ["The perfect film here is a lower form of the cell, to which the search for this defect led."], "nuclei": [{"nucleus": "¹⁷O of atom 111", "is": "the most changed O within 4 Å", "neighbours_(and_how_many_O_each_metal_has)": "Ga at 1.81 Å (5 O), Zn at 1.92 Å (4 O), Zn at 1.93 Å (4 O)", "from_the_defect_Å": 3.36, "in_the_perfect_film": "Ga at 1.84 Å (5 O), Zn at 1.95 Å (4 O), Zn at 1.98 Å (4 O), Zn at 2.28 Å (4 O)", "moved_from_there_Å": 0.22, "in_the_perfect_film_in_r²SCAN": {"C_Q_MHz": -2.6, "η": 0.72}, "C_Q_MHz": {"r²SCAN": 3.57, "LAK": 3.26, "HSE06": 3.75}, "η": {"r²SCAN": 0.97, "LAK": 1.0, "HSE06": 0.97}}, {"nucleus": "¹¹⁵In of atom 14", "is": "a metal with a share of the trapped electrons", "neighbours": "O at 2.07, 2.22, 2.32, 2.58 and 2.60 Å; nearest metal Ga at 2.69 Å", "from_the_defect_Å": 1.82, "in_the_perfect_film": "O at 2.04, 2.06, 2.13, 2.28, 2.30 and 2.44 Å; nearest metal Ga at 3.00 Å", "moved_from_there_Å": 0.3, "s_electrons_gained_in_r²SCAN": 0.14, "in_the_perfect_film_in_r²SCAN": {"C_Q_MHz": 291, "η": 0.99}, "C_Q_MHz": {"r²SCAN": -376, "LAK": -387, "HSE06": -403}, "η": {"r²SCAN": 0.67, "LAK": 0.65, "HSE06": 0.64}}, {"nucleus": "⁷¹Ga of atom 46", "is": "a metal with a share of the trapped electrons", "neighbours": "O at 1.85, 1.86 and 1.88 Å; nearest metal In at 2.69 Å", "from_the_defect_Å": 1.16, "in_the_perfect_film": "O at 1.80, 1.80, 1.86 and 1.87 Å; nearest metal In at 3.00 Å", "moved_from_there_Å": 0.76, "s_electrons_gained_in_r²SCAN": 0.06, "in_the_perfect_film_in_r²SCAN": {"C_Q_MHz": 18.0, "η": 0.93}, "C_Q_MHz": {"r²SCAN": 9.7, "LAK": 10.4, "HSE06": 10.0}, "η": {"r²SCAN": 0.63, "LAK": 0.74, "HSE06": 0.66}}], "other_atoms_within_4_Å": {"columns": "the atom (and its neighbours), its distance from the defect in Å, C_Q in MHz in the perfect film in r²SCAN, the same here in r²SCAN, LAK and HSE06, and η here in r²SCAN", "rows": ["O 72 (In2Ga) 1.93 3.85 5.64 5.14 5.93 0.51", "In 6 (4 O, was 5 O) 2.58 250 -154 -151 -162 1.00", "O 128 (Ga2Zn) 2.65 5.21 5.11 4.86 5.28 0.59", "O 157 (InGa2) 2.74 5.48 5.02 4.62 5.27 0.53", "O 114 (In2GaZn) 2.84 -2.73 3.54 3.38 3.75 0.26", "O 110 (In2GaZn) 3.10 -2.78 -3.12 -2.94 -3.26 0.53", "O 113 (In2GaZn) 3.25 -2.62 -2.82 -2.68 -2.98 0.81", "Ga 26 (4 O) 3.32 12.2 11.8 11.9 12.5 0.21", "O 82 (InGa2, was InGa2Zn) 3.42 3.22 5.90 5.46 6.14 0.15", "O 164 (GaZn2) 3.45 4.95 5.11 4.72 5.27 0.13", "O 146 (In2Zn) 3.50 4.55 4.04 3.67 4.28 0.19", "Zn 62 (4 O) 3.62 17.7 20.0 20.3 20.3 0.62", "Ga 41 (4 O) 3.66 26.2 24.5 24.6 25.3 0.78", "In 3 (5 O) 3.67 -304 -269 -268 -285 0.63", "O 103 (GaZn3) 3.73 2.67 2.54 2.44 2.65 0.26", "Ga 36 (5 O) 3.74 9.8 7.4 7.4 7.8 0.91", "Zn 71 (4 O) 3.79 24.4 23.9 24.4 24.4 0.15", "O 131 (In3Zn) 3.84 2.44 2.47 2.24 2.65 0.10", "Zn 65 (4 O) 3.90 19.5 14.2 14.5 14.7 0.80", "O 90 (In4) 3.92 -1.64 -1.89 -1.75 -2.03 0.49", "Zn 51 (4 O) 4.00 34.0 35.4 36.2 35.9 0.80"]}, "run_times": ["r²SCAN ground state, with core levels and field gradients, in VASP, 2 runs (167 to 168 atoms): 809 to 894 s each on 16 vCPUs (AMD EPYC).", "LAK ground state, with core levels and field gradients, in VASP (167 atoms): 797 s on 16 vCPUs (AMD EPYC).", "HSE06 ground state, with core levels and field gradients, in VASP (167 atoms): 3,380 s on 16 vCPUs (AMD EPYC)."]}